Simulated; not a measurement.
{"formula": "AgBr2Cl", "space_group": "Cm", "property": "orbital make-up of the electronic states", "method": {"name": "r²SCAN+rVV10, with Löwdin's projections of the states", "program": "our DFT code", "known_error": "In our tests on 61 crystals, our DFT code and VASP agreed within 0.05 eV on a centre and 1 point on a share nine times in ten, but another choice of orbitals often changes a share by 10 to 60% of itself, and typically moves a centre by 0.1 eV, or by 0.3 for an early metal's d and 0.7 for a metal's p."}, "notes": ["Our DFT code projects the states on free atoms' orbitals, made orthogonal by Löwdin's method, and our own script averages over energy, so counts and shares are approximate.", "A shell's centre is the mean energy of the middle 80% of its filled states, over all its element's atoms, and its marks are the means around their 10% and 90% points. Its count includes its share of the bonds, so a formally empty shell has one too.", "Energies are from the valence-band top, and states are counted down to −12 eV, or −17 for Br 4p and Cl 3p. A shell may have gaps between its marks, so its centre is a mean and needn't be a level. Weight in a distant band can pull a mark far out, and the centre too.", "The shares of the highest filled and the lowest empty state are means over any states that are degenerate with them. Those within 0.3 eV can differ, since a flatter band nearby can outweigh that state.", "The rest of the states lies in shells that aren't named, such as most elements' outer s, or in no orbital, as between the atoms. Most metals' empty p shells aren't projected on, so their neighbours' counts and shares take in part of that weight.", "These states are calculated without spin–orbit coupling, which would split Br 4p."], "caution": "The crystal's structure or ground state is in some doubt; see the notes after the results.", "values": {"filled_shells": {"Ag 4d": {"electrons_per_atom": 9.9, "centre_eV": -2.59, "lower_mark_eV": -4.1, "upper_mark_eV": -1.1}, "Br 4p": {"electrons_per_atom": 5.1, "centre_eV": -2.7, "lower_mark_eV": -5.5, "upper_mark_eV": -0.7}, "Cl 3p": {"electrons_per_atom": 5.4, "centre_eV": -3.23, "lower_mark_eV": -5.1, "upper_mark_eV": -0.9}}, "shares_within_0.3_eV_of_the_valence_band_top_percent": {"Br 4p": 57, "Ag 4d": 23, "Cl 3p": 19, "the rest": 1}, "shares_within_0.3_eV_of_the_conduction_band_bottom_percent": {"Br 4p": 71, "Cl 3p": 9, "Ag 4d": 4, "the rest": 15}, "shares_of_the_highest_filled_state_percent": {"Br 4p": 59, "Ag 4d": 21, "Cl 3p": 20}, "shares_of_the_lowest_empty_state_percent": {"Br 4p": 83, "Cl 3p": 5, "Ag 4d": 3, "the rest": 9}}, "structure": {"cell": {"a": 7.114, "b": 3.987, "c": 7.461, "beta": 91.89}, "sites": [["Ag", "2a", 0, 0, 0], ["Br", "2a", 0.334, 0, 0.2246], ["Br", "2a", 0.4964, 0, 0.5201], ["Cl", "2a", 0.6651, 0, 0.8336]], "relaxed_in": "r²SCAN+rVV10", "starting_structure": "a calculated one from the Alexandria database"}, "ground_state": {"method": "r²SCAN+rVV10", "program": "our DFT code", "energy_above_hull_meV_per_atom": 39, "magnetic_order": "none"}, "notes_on_the_results": {"notes": ["The remaining notes are on the crystal's structure and ground state.", "At its size, the gap in r²SCAN+rVV10 is typically 20 to 40% too narrow, by our tests, and can be under half the real one."]}, "run_times": {"this_property": ["Our DFT code, r²SCAN+rVV10 single point with density of states (4 atoms, 324 k-points, 2,048-point k-mesh for the density of states): 18 s on 16 vCPUs (Intel Xeon)."]}}